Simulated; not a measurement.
{"material": "amorphous As₂₇S₃₉.₄Se₃₃.₆", "family": "chalcogenide glasses", "design": {"Ge": 0, "As": 27, "Sb": 0, "Si": 0, "Ga": 0, "chalcogens": {"S": 54, "Se": 46}}, "nominal_atomic_percent": {"As": 27, "S": 39.42, "Se": 33.58}, "method": "A learned potential (a NEP fitted to r²SCAN-D3) cooled 16 melts of about 400 atoms from 1400 K at 0.5 K/ps in LAMMPS. The melts were cooled under 0.1 GPa, which was then released. The densities and neighbours are the potential's, at 300 K, over the 16 that stayed amorphous. The mean coordination counts an atom's neighbours, which lie within 1.18 times the sum of the covalent radii. The neighbours are counted in the same way. The rest are means over small cells, which the potential quenched faster. r²SCAN-D3 in the DFT code relaxed the atoms without spin, in a cell whose volume the potential had set, and HSE06 was run on the result. A gap lies between a cell's highest filled and lowest empty levels at Γ. The gap without tail states leaves about four orbitals per hundred atoms out of each band. The formation energy is from the elements' crystals, with no correction. The quench is many orders of magnitude faster than any real melt's, and the glass has no hydrogen or pores, so a deposited film may be denser or lighter. This composition may crystallise or unmix when it is really melted. In tests r²SCAN-D3 lowered the potential's resting cells by 20 to 75 meV/atom, so the potential's structures are approximate.", "check_against_measurements": {"summary": "This method's density was compared with 44 bulk chalcogenide glasses. It was 5% low on average and 12% low at worst, and a change between any two was off by 4.4% (root mean square). Between like glasses of one series it did no better than keeping the volume of an atom constant. The error follows the composition, for a reason that is unchecked. Ge–As–Se glasses with at most 25% Ge and at least 60% Se were 6 to 10% too light and GeS₂ 12%, while selenides with 33 to 40% Ge were within 2%, glasses with Ga within about 3%, and tellurides 0 to 5% too light. The number density is the same quantity over the known mean mass, so it has the same errors. No deposited film was compared, and nor was any gap, formation energy or coordination number.", "properties": {"density": {"bar": "met", "least_change_taken_as_resolved": "13%"}, "number density": {"bar": "met", "least_change_taken_as_resolved": "13%"}}}, "density_g_per_cm3": {"mean": 3.407, "standard_error": 0.007}, "atoms_per_nm3": {"mean": 34.552, "standard_error": 0.073}, "mean_coordination": {"mean": 2.268, "standard_error": 0.001}, "formation_energy_ev_per_atom": {"mean": 0.004, "standard_error": 0.004}, "r2scan_gap_ev": {"mean": 0.913, "standard_error": 0.162}, "r2scan_gap_without_tail_states_ev": {"mean": 1.802, "standard_error": 0.034}, "hse06_gap_ev": {"mean": 1.457, "standard_error": 0.19}, "hse06_gap_without_tail_states_ev": {"mean": 2.409, "standard_error": 0.035}, "each_glass_density_g_per_cm3": [3.392, 3.437, 3.447, 3.429, 3.372, 3.424, 3.378, 3.396, 3.411, 3.374, 3.454, 3.413, 3.41, 3.388, 3.436, 3.356], "neighbours": {"As": {"As": {"number": 0.006, "distance_angstrom": 2.553}, "S": {"number": 1.74, "distance_angstrom": 2.293}, "Se": {"number": 1.262, "distance_angstrom": 2.433}}, "S": {"As": {"number": 1.191, "distance_angstrom": 2.293}, "S": {"number": 0.372, "distance_angstrom": 2.051}, "Se": {"number": 0.43, "distance_angstrom": 2.228}}, "Se": {"As": {"number": 1.014, "distance_angstrom": 2.433}, "S": {"number": 0.504, "distance_angstrom": 2.228}, "Se": {"number": 0.477, "distance_angstrom": 2.363}}}, "small_cells": {"asked": 6, "relaxed": 6, "with_hse06": 6, "whose_relaxation_ended_early": 0, "with_crystalline_order": 0}, "run_times": ["a learned potential's quench at 0.5 K/ps in LAMMPS, 4 melts to a run, 4 runs (399 to 401 atoms): 7,121 to 7,995 s each on 4 vCPUs (AMD EPYC).", "a learned potential's quench of 6 small cells in LAMMPS (81 atoms): 331 s on 4 vCPUs (AMD EPYC).", "r²SCAN-D3 relaxation, 6 runs (81 to 82 atoms): 216 to 440 s each on 16 vCPUs (AMD EPYC, Intel Xeon).", "r²SCAN-D3 single point, 6 runs (81 to 82 atoms): 10 to 18 s each on 16 vCPUs (AMD EPYC).", "HSE06 single point, 6 runs (81 to 82 atoms): 22 to 48 s each on 16 vCPUs (AMD EPYC, Intel Xeon)."]}